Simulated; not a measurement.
{"series": "The resistance of the Σ51 (772)[1-10] symmetric tilt boundary in cubic conductors", "what_changes": "the conductor, and with it any crystal structure and the boundary's lowest form, such as which element lies on its plane", "about": "These values are gathered from the members' own records, and the series may have further members that aren't given here. A pair of members is compared in the methods that have both. The methods disagree on it if two put it in opposite orders, each by more than any stated margin, and it's otherwise too close to tell if one is within that margin. Signs are counted likewise. A percentage is null where the mean size is within the margin. Agreement between methods doesn't show that they're right.", "quantities": [{"quantity": "the specific resistance at 300 K, in fΩ m²", "methods_and_checks": [{"for": ["Mo (bcc)", "Nb (bcc)"], "about": "Landauer transmission from plane-wave DFT, in r²SCAN, PBEsol and LAK (the meta-GGA of Lebeda, Aschebrock and Kümmel), across one flat, ordered boundary that r²SCAN relaxed from potentials' proposals. The resistance leaves out the perfect crystals' ballistic one. This method missed its lab check. As a share of what measured polycrystals show for each boundary crossed, which is itself uncertain by up to twofold, the median resistance of clean coincidence boundaries was about 90% in Al, 20% in Cu and 20% in Ni. Against less certain measurements it was about 50% in Au and 80% in Mo. Aluminium's coherent twin resisted 9 times as much as in its one measurement, in each of two programs. Earlier studies by this method missed too, as real boundaries in bulk metals resisted more than the calculated ones."}, {"for": ["Ta (bcc)", "W (bcc)"], "about": "Landauer transmission from plane-wave DFT, in r²SCAN, PBEsol, LAK (the meta-GGA of Lebeda, Aschebrock and Kümmel) and PBEsol+SOC (with spin–orbit coupling), across one flat, ordered boundary that r²SCAN relaxed from potentials' proposals. The resistance leaves out the perfect crystals' ballistic one. This method missed its lab check. As a share of what measured polycrystals show for each boundary crossed, which is itself uncertain by up to twofold, the median resistance of clean coincidence boundaries was about 90% in Al, 20% in Cu and 20% in Ni. Against less certain measurements it was about 50% in Au and 80% in Mo. Aluminium's coherent twin resisted 9 times as much as in its one measurement, in each of two programs. Earlier studies by this method missed too, as real boundaries in bulk metals resisted more than the calculated ones."}], "members": [{"member": "Mo (bcc)", "note": "In the transmission's longer slab r²SCAN leaves a force of 0.11 eV/Å on a relaxed atom.", "r²SCAN": 0.886, "PBEsol": 0.846, "LAK": 0.937}, {"member": "Nb (bcc)", "r²SCAN": 0.617, "PBEsol": 0.593, "LAK": 0.645}, {"member": "Ta (bcc)", "note": "The bicrystal in which it was searched was distorted even in its grains' middles, so thicker grains may have another form.", "r²SCAN": 0.806, "PBEsol": 0.75, "LAK": 0.88, "PBEsol+SOC": 0.761}, {"member": "W (bcc)", "note": "In the transmission's longer slab r²SCAN leaves a force of 0.13 eV/Å on a relaxed atom.", "r²SCAN": 1.69, "PBEsol": 1.51, "LAK": 2.1, "PBEsol+SOC": 1.82}], "agreement": {"margin": 0.02, "all methods": {"on_each_member's_sign": {"agree": 4, "disagree": 0}, "on_each_pair's_order": {"agree": 6, "disagree": 0}}, "PBEsol against r²SCAN": {"on_each_member's_sign": {"agree": 4, "disagree": 0}, "on_each_pair's_order": {"agree": 6, "disagree": 0}, "mean_difference": -0.075, "mean_absolute_difference_as_percent_of_the_mean_size": 7.5, "mean_absolute_difference_in_changes_between_members_as_percent_of_their_mean_size": 14.7}, "LAK against r²SCAN": {"on_each_member's_sign": {"agree": 4, "disagree": 0}, "on_each_pair's_order": {"agree": 6, "disagree": 0}, "mean_difference": 0.141, "mean_absolute_difference_as_percent_of_the_mean_size": 14.1, "mean_absolute_difference_in_changes_between_members_as_percent_of_their_mean_size": 35.4}, "PBEsol+SOC against r²SCAN": {"on_each_member's_sign": {"agree": 2, "disagree": 0}, "on_each_pair's_order": {"agree": 1, "disagree": 0}, "mean_difference": 0.0425, "mean_absolute_difference_as_percent_of_the_mean_size": 7.0, "mean_absolute_difference_in_changes_between_members_as_percent_of_their_mean_size": 19.8}}}]}